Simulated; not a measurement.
{"formula": "KNO3", "space_group": "R3m", "property": "surface energy and band edges", "of": {"face": "(1 1 -2 0)", "termination": "O, with KNO at 1.09 Å beneath it as cut"}, "method": {"name": "r²SCAN on a slab, with HSE06 for the band edges that are marked so", "program": "dft", "known_error": "In our tests on ten faces, ionisation energies were on average 0.4 eV off in HSE06 and 0.8 in r²SCAN, and up to 1.1 and 1.7 too low (MgO), and seven faces' affinities 0.3 and 0.4 eV off on average, and up to 0.9 and 1.2; the surface energy is untested."}, "notes": ["The band edges are the crystal's own, and leave out the face's states in the gap.", "The cut breaks 21.6 K–O (2.79 to 2.88 Å) bonds per nm², for the two new faces together.", "The slab is bare and stoichiometric. A learned potential (PET-OMat) chose its cut and starting positions, from which r²SCAN relaxed it, with its middle held. A reconstruction may have been missed.", "The remaining notes are on the crystal's structure and ground state.", "The gap in r²SCAN is typically 20 to 30% too narrow, by our tests."], "caution": "Some of these results are doubtful; see the notes after them.", "structure": {"cell": {"a": 5.446, "c": 8.827}, "sites": [["K", "3a", 0, 0, 0], ["N", "3a", 0, 0, 0.4362], ["O", "9b", 0.1329, 0.8671, 0.4348]], "relaxed_in": "r²SCAN", "starting_structure": "a measured one from the Crystallography Open Database", "slab": {"atoms": 40, "thickness_A": 21.8, "surface_cell": {"a": 4.31, "b": 6.67, "gamma": 75.0}}}, "values": {"surface_energy_J_per_m2": 0.22, "ionisation_energy_eV": 6.54, "electron_affinity_eV": 2.91, "ionisation_energy_hse06_eV": 7.56, "electron_affinity_hse06_eV": 2.44, "gap_at_face_eV": 3.44, "filled_surface_states_above_valence_top_eV": 0.19, "tensile_surface_stress_averaged_over_directions_N_per_m": 0.3, "outer_atoms_move_out_from_slab_middle_A": {"O": -0.34}}, "ground_state": {"method": "r²SCAN", "program": "dft", "energy_above_hull_meV_per_atom": 0, "magnetic_order": "none"}, "notes_on_the_results": {"notes": ["Those differ slightly, which adds to the error of any difference between the runs, and can by itself fail a check.", "Relaxing moves O atoms by up to 1.3 Å, so the values are of a face that has rearranged, and may no longer end as it was cut."]}, "run_times": {"this_property": ["The learned potential PET-OMat, first guess at the structure, which DFT may not use (5 atoms): 11 s on 4 vCPUs (AMD EPYC).", "The learned potential PET-OMat, screening and relaxations of candidate slabs, 5 runs (at most 128 atoms): from 1.9 min (1 face) to 6.2 min (12 faces) on 16 vCPUs (AMD EPYC), summing to 15 min.", "r²SCAN single point, 9 runs: from 13 s (35 atoms, 20 k-points, cell with vacuum) to 2.4 min (70 atoms, 60 k-points, cell with vacuum) on 16 vCPUs (AMD EPYC), summing to 8.6 min.", "r²SCAN single point, 11 runs: from 5 s (5 atoms, 144 k-points) to 73 s (5 atoms, 2,730 k-points) on 4 vCPUs (AMD EPYC), summing to 4.3 min.", "r²SCAN relaxation in a fixed cell, 2 runs (12 k-points, cell with vacuum): 16 s (30 atoms, 5 steps) and 22 s (40 atoms, 6 steps) on 16 vCPUs (AMD EPYC).", "r²SCAN single point with band energies (40 atoms, 15 k-points, bands at 35 k-points, cell with vacuum): 36 s on 16 vCPUs (AMD EPYC).", "r²SCAN single point with band energies, 2 runs (5 atoms, bands at 1 k-point): 5 s (80 k-points) and 5 s (108 k-points) on 4 vCPUs (AMD EPYC).", "HSE06 single point with band energies (5 atoms, 80 k-points, bands at 1 k-point): 7 s on 16 vCPUs (AMD EPYC).", "HSE06 single point (30 atoms, 6 k-points, cell with vacuum): 26 s on 16 vCPUs (AMD EPYC).", "r²SCAN single point (35 atoms, 16 k-points, cell with vacuum): 38 s on 4 vCPUs (AMD EPYC).", "r²SCAN single point (35 atoms, 100 k-points, cell with vacuum): 47 s on 16 vCPUs (AMD EPYC).", "Together these used 7.5 vCPU-hours.", "These runs were for 6 cuts of its faces together."]}}